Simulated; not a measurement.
{"formula": "BaPdZnIn", "space_group": "R3m", "property": "relaxed structure and formation energy", "method": {"name": "r²SCAN", "program": "dft", "known_error": "On alloys and other crystals with few anions or none in our tests, it missed measured formation enthalpies by 0.05 eV per atom and volumes by 1.5% on average. Its competing phases and elements may have used any of our builds. Put on one zero, their energies agreed within 0.13 meV per atom in nine of ten, but about one magnetic run in fifty ended in another state."}, "notes": ["A learned potential took the relaxation's first steps, and DFT finished it. No distortion of lower symmetry was looked for, except any that an order of spins or orbitals brings, so the crystal may be unstable against one.", "The hull is built from a list of measured and predicted phases of these elements, in the same method. Most of those were relaxed by a learned potential and then loosely by DFT, which in a few left the potential's cell as it was.", "In our tests the cohesive energies of 22 transition metals missed by 0.4 eV per atom on average, and a compound carries its elements' errors in proportion.", "The states at the Fermi level are averaged over about 0.1 eV.", "Our list of phases has no other structure of this formula, so none was compared."], "values": {"formation_energy_eV_per_atom": -0.533, "energy_above_hull_meV_per_atom": 77, "cohesive_energy_eV_per_atom": 3.03, "band_gap_eV": 0.0, "states_at_fermi_level_per_eV_per_atom": 0.37, "unenhanced_sommerfeld_coefficient_mJ_per_K2_per_mol_of_atoms": 0.87, "density_g_per_cm3": 6.55, "volume_Å3_per_atom": 26.89, "magnetic_order": "none", "dimensions_of_bonding": 3, "is_polar": true, "nearest_neighbours_Å": {"Pd–Zn": 2.62, "Zn–In": 2.81, "Ba–In": 3.51}, "neighbours": {"Ba": "4 In (1 at 3.51 and 3 at 3.65 Å), 4 Pd (3 at 3.57 and 1 at 3.63 Å) and 3 Zn at 3.61 Å", "Pd": "3 Zn at 2.62 Å, 3 In at 2.83 Å and 4 Ba (3 at 3.57 and 1 at 3.63 Å)", "Zn": "3 Pd at 2.62 Å, 3 In at 2.81 Å and 3 Ba at 3.61 Å", "In": "3 Zn at 2.81 Å, 3 Pd at 2.83 Å and 4 Ba (1 at 3.51 and 3 at 3.65 Å)"}, "lowest_mixture_of_other_formulas": [{"formula": "BaIn2", "space_group": "Imma", "share_of_atoms": 0.375, "formation_energy_eV_per_atom": -0.655, "structure_is_from": "the Materials Project"}, {"formula": "BaPd3Zn2", "space_group": "P6/mmm", "share_of_atoms": 0.25, "formation_energy_eV_per_atom": -0.656, "structure_is_from": "Alexandria"}, {"formula": "BaPd2Zn3", "space_group": "Cmcm", "share_of_atoms": 0.25, "formation_energy_eV_per_atom": -0.529, "structure_is_from": "OQMD"}, {"formula": "BaPdZn", "space_group": "P6_3/mmc", "share_of_atoms": 0.125, "formation_energy_eV_per_atom": -0.546, "structure_is_from": "OQMD"}], "energy_above_that_mixture_meV_per_atom": 77}, "structure": {"cell": {"a": 4.528, "c": 18.17}, "sites": [["Ba", "3a", 0, 0, 0], ["Pd", "3a", 0, 0, 0.1998], ["Zn", "3a", 0, 0, 0.53], ["In", "3a", 0, 0, 0.8068]], "relaxed_in": "r²SCAN", "before_relaxation": {"source": "a calculated one from the Alexandria database", "space_group": "R3m", "cell": {"a": 4.588, "c": 18.106}, "sites": [["Ba", "3a", 0, 0, 0], ["Pd", "3a", 0, 0, 0.1998], ["Zn", "3a", 0, 0, 0.5329], ["In", "3a", 0, 0, 0.8057]]}}, "notes_on_the_results": {"notes": ["The formation energy is relative to bcc Ba, fcc Pd (ferromagnetic in r²SCAN, unlike the real metal; the moments lower that metal by about 10 meV per Pd atom), hcp Zn and tetragonal In.", "No lower state came from starting with parallel spins."]}, "run_times": {"relaxation_and_ground_state": ["The learned potential PET-MAD, first guess at the structure, which DFT may not use (4 atoms): 11 s on 4 vCPUs (Intel Xeon).", "r²SCAN single point, 4 runs (4 atoms): from 6 s (320 k-points, light settings) to 9 s (320 k-points, spin-polarised, light settings) on 4 vCPUs (AMD EPYC), summing to 32 s.", "r²SCAN relaxation (4 atoms, 320 k-points, 5 steps): 13 s on 4 vCPUs (AMD EPYC).", "r²SCAN relaxation (4 atoms, 2,646 k-points, 5 steps): 15 s on 16 vCPUs (AMD EPYC).", "r²SCAN single point with band energies (4 atoms, 500 k-points, bands at 213 k-points): 16 s on 4 vCPUs (AMD EPYC).", "Together these used 8.8 vCPU-minutes."]}}